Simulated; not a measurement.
{"formula": "Mg2CdZn2Te5", "space_group": "I-4m2", "property": "point defect", "of": {"defect": "F on Te's site", "site": ["Te", "4f", 0, 0.5, 0.6456]}, "method": {"name": "HSE06 supercell at one k-point, with the atoms held where r²SCAN+rVV10 left them after a search in PBEsol, and corrected for its size", "program": "VASP 6.6.1, with our DFT code for the band gap and the permittivities, and pydefect 0.10.1 for the correction", "known_error": "Twenty donors' levels were 0.13 eV from measured ones on average, but the eight deeper than 0.1 eV were 0.3 off and the worst 1.2."}, "notes": ["Charges from +1 to −3 were calculated, in a supercell of 50 atoms whose images lie 9.9 Å apart. There, at one mean-value k-point, away from Γ, VASP relaxed 21 defect structures with PBEsol, and then, with r²SCAN+rVV10, the best at each charge that the defect held. A relaxation stops, often at its first step in the second functional, once it is predicted to gain under 4 meV more in the first or 8 meV in the second, and that gain is counted. One that runs out of steps may have up to 50 meV left. The size correction (after Kumagai and Oba) uses a static permittivity of 8.8 to 9.2 by axis. Of three sites it is on the one that is lowest at a charge of +1, by 0.28 and 1.44 eV in PBEsol. Its other charges were started only there, and on another site its levels may differ.", "Only the nearest neighbours are listed, so longer bonds may be left out.", "The remaining notes are on the crystal's structure and ground state.", "The gap in r²SCAN+rVV10 is typically 20 to 30% too narrow, by our tests.", "With spin–orbit coupling a gap in r²SCAN+rVV10 is usually too narrow, so it needn't be nearer the real one than the gap without."], "structure": {"cell": {"a": 4.446, "c": 31.845}, "sites": [["Mg", "4e", 0, 0, 0.1979], ["Cd", "2a", 0, 0, 0], ["Zn", "4e", 0, 0, 0.4005], ["Te", "2c", 0, 0.5, 0.25], ["Te", "4f", 0, 0.5, 0.0538], ["Te", "4f", 0, 0.5, 0.6456]], "relaxed_in": "r²SCAN+rVV10", "starting_structure": "a calculated one, made by putting other elements into a structure from the Materials Project or the Crystallography Open Database and relaxing it with the learned potential PET-OMat"}, "values": {"host_band_gap_eV": 2.33, "stable_charges": [1, -1], "transition_levels": [{"charges": "+1/-1", "above_valence_band_eV": 1.8, "below_conduction_band_eV": 0.52}]}, "ground_state": {"method": "r²SCAN+rVV10", "program": "our DFT code", "energy_above_hull_meV_per_atom": 15, "magnetic_order": "none"}, "notes_on_the_results": {"notes": ["VASP then ran HSE06 on five of the defect's structures and on the perfect cell, with the atoms held. Those are the states that were stable in r²SCAN or might become so, and the hybrid hasn't tested any other charge. The valence-band top is the perfect cell's highest level, moved by r²SCAN's step from its k-point to the true top, and the gap of 2.3 eV is HSE06's by our DFT code. These values leave out spin–orbit coupling, which narrows the ground state's gap by 0.26 eV.", "As the Fermi level rises through the gap, the defect's charge goes from +1 to −1. (+1/−1) lies 1.80 eV above the valence-band top and 0.52 eV below the conduction-band bottom. It takes more than one electron at once (negative U), and there the charge 0 lies 0.40 eV higher.", "Counting from the valence-band top, the study from r²SCAN+rVV10's energies, in the same gap, has (+1/−1) at 1.65 eV.", "At a charge of +1, it has 2 Mg at 1.90 Å, where Te had 2 Zn at 2.66 Å and 2 Mg at 2.78 Å, and lies 1.1 Å off the site. At a charge of −1, it has 2 Mg at 1.90 Å, where Te had 2 Zn at 2.66 Å and 2 Mg at 2.78 Å, and lies 1.4 Å off the site, and one Zn atom has moved 1.6 Å off its site."]}, "run_times": {"this_property": ["Our DFT code, r²SCAN single point, 2 runs (10 atoms): 8 s (25 k-points) and 16 s (144 k-points) on 4 vCPUs (AMD EPYC).", "Our DFT code, r²SCAN single point with band energies, 5 runs (10 atoms): from 8 s (25 k-points, bands at 6 k-points) to 22 s (25 k-points, bands at 49 k-points) on 4 vCPUs (AMD EPYC), summing to 61 s.", "Our DFT code, HSE06 single point with band energies (10 atoms, 25 k-points, bands at 1 k-point): 42 s on 16 vCPUs (AMD EPYC).", "Our DFT code, r²SCAN DFPT Γ-point phonons, permittivity and Born charges with their ground state (10 atoms, 49 k-points, 200-point k-mesh for the density and further k-points of its own for the field's response): 72 s on 16 vCPUs (AMD EPYC).", "pydefect, finite-size charge corrections, 28 runs: 2 to 3 s each on 4 vCPUs (AMD EPYC), summing to 64 s.", "Its runs, timed or not, include those on the perfect crystal, and the semilocal search for the defect's structures."]}}